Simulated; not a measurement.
{"formula": "Co3TeO6", "space_group": "C2/c", "property": "refractive index and optical absorption", "method": {"name": "r²SCAN+U by independent particles, moved to HSE06's gap, without excitons, local fields, phonons or spin–orbit coupling", "program": "dft", "known_error": "We have no test on magnets, and in our tests on 54 other crystals with direct gaps over 1.2 eV, it missed the refractive index measured below the gap by 3% on average."}, "notes": ["In a magnet one shift for all transitions is crude, and those within an ion's own shell, which colour many such crystals, are missing. If p, d or f levels of Te form a band edge, spin–orbit coupling mixes them, which can brighten a weak or forbidden transition, though not one that parity forbids, and can shrink the spread between polarisations.", "The onsets share the error of HSE06's gap. In our tests on 44 magnetic insulators of 3d metals, HSE06 missed the measured gap, mostly an edge of absorption, by 0.7 eV on average, and was usually too wide.", "The remaining notes are on the crystal's structure and ground state.", "In our tests on oxides, the gap in r²SCAN with a U missed measured ones by 0.5 eV on average, and was about as often too wide as too narrow.", "r²SCAN+U can choose the wrong magnetic order, or give one to a crystal that really has none."], "values": {"refractive_index_at_long_wavelengths": 2.02, "electronic_permittivity": 4.08, "refractive_index_at_589_nm": 2.08, "refractive_index_at_589_nm_by_polarisation": {"at 12° from a": 2.05, "at 17° from c": 2.08, "along b": 2.1}, "birefringence_at_long_wavelengths": 0.047, "birefringence_at_589_nm": 0.051, "abbe_number": 23, "onset_of_direct_absorption_at_1_per_μm_eV": 3.43, "onset_above_band_gap_eV": 0.65, "onset_of_direct_absorption_at_10_per_μm_eV": 4.25, "direct_absorption_at_589_nm_per_μm": 0, "efficiency_of_an_ideal_solar_cell_0.5_μm_thick_by_direct_absorption_percent": 2.0}, "structure": {"cell": {"a": 14.821, "b": 8.857, "c": 10.382, "beta": 95.03}, "sites": [["Co", "4e", 0, 0.1893, 0.25], ["Co", "8f", 0.0247, 0.3456, 0.5379], ["Co", "8f", 0.1398, 0.1446, 0.7687], ["Co", "8f", 0.1637, 0.2929, 0.0544], ["Co", "8f", 0.2038, 0.1381, 0.4261], ["Te", "4a", 0, 0, 0], ["Te", "8f", 0.1617, 0.4996, 0.3006], ["O", "8f", 0.0705, 0.015, 0.1627], ["O", "8f", 0.0728, 0.1602, 0.9336], ["O", "8f", 0.0728, 0.1646, 0.4386], ["O", "8f", 0.0808, 0.486, 0.9377], ["O", "8f", 0.0936, 0.346, 0.2027], ["O", "8f", 0.1038, 0.3422, 0.6968], ["O", "8f", 0.2271, 0.338, 0.8901], ["O", "8f", 0.2372, 0.3506, 0.3955], ["O", "8f", 0.2493, 0.4733, 0.1698]], "relaxed_in": "r²SCAN+U (U = 2.3 eV on Co)", "starting_structure": "a measured one from the Crystallography Open Database"}, "ground_state": {"method": "r²SCAN+U", "program": "dft", "energy_above_hull_meV_per_atom": 0, "magnetic_order": "antiferromagnetic"}, "notes_on_the_results": {"notes": ["Every transition is moved up by 0.88 eV, which makes the least direct gap 2.79 eV, as in HSE06. That is also its band gap, to within 0.02 eV.", "The transition across r²SCAN+U's least direct gap, at Γ, is weak: its Kane energy 2|p|²/m is 0.01 eV, as a mean over polarisations. The first transition at that point whose mean Kane energy is 1 eV or more lies 1.95 eV higher.", "Direct absorption that is under 1 per μm, but can still matter in a thick piece, begins at the least direct gap of 2.79 eV.", "Some polarisation reaches 1 per μm at 3.30 eV, and at 3.56 eV all of them do, a spread of 0.26 eV. The first polarisation lies along b and the last perpendicular to the bc plane, 90° apart.", "Up to 10 eV, the mean ε₂, smoothed by 0.1 eV, has peaks of 3.1 at 6.1 eV and 3.3 at 9.3 eV.", "Sunlight (AM1.5G) offers 3.2 mA/cm² above the band gap of 2.78 eV, of which a film 500 nm thick on a mirror, with no reflection at its front, absorbs 0.9. With only the radiative loss of a perfect absorber with that gap, a film's efficiency would be 2.0%."]}, "run_times": {"this_property": ["HSE06 single point with band energies (60 atoms, 9 k-points, bands at 5 k-points, spin-polarised): 5.0 min on 32 vCPUs (Intel Xeon).", "r²SCAN+U single point with independent-particle optics (60 atoms, 60 k-points, 30-point k-mesh for the optics, 555 bands, k·p interpolation between the k-points, spin-polarised): 7.6 min on 16 vCPUs (AMD EPYC).", "r²SCAN+U single point with independent-particle optics (60 atoms, 60 k-points, 1 k-point for the optics, 170 empty bands, spin-polarised): 24 min on 16 vCPUs (AMD EPYC).", "Together these used 11 vCPU-hours."]}}